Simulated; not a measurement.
{"step": "Al(CH3)2ClI* + TiI3* → Ti(CH3)I3* + Al(CH3)ClI*", "face": "γ-TiAl(110)", "about": "Part of a network of reactions for the thermal atomic layer deposition of TiAl on itself. The slab was cut from the crystal at rev-vdW-DF2's lattice (a = 2.808, c = 4.064 Å), and is 8.4 Å thick, with its lowest 57% of atoms held and Al outermost. Its indices are those of the usual four-atom cell, whose a is √2 times that one. In rev-vdW-DF2 it had the lowest surface energy, by only 1 to 3%, of 8 endings of 5 low-index faces that aren't polar, each in its smallest cell, at chemical potentials midway between those of the film's equilibria with its two neighbouring solids. In rev-vdW-DF2's tests of this slab with Cl, CO and an adatom, a finer k-mesh than the energies' moved an energy of adsorption by up to 0.02 eV (1.3%), a wider cell (where the site was the same) by 0.02 eV (1.4%), and more held layers by 0.09 eV (6.0%), where the percentages are of those energies' mean size. The film is taken to be this form of the crystal, though it may grow in another, or be amorphous. The clean slab has no moment in rev-vdW-DF2, but r²SCAN+rVV10 has a magnetic state that is 5 meV an atom lower, which isn't used.", "method": "Plane-wave PAW DFT in our DFT code. rev-vdW-DF2 made the structures and vibrations, from starts that learned potentials proposed, and r²SCAN+rVV10, optB88-vdW and RPBE are single points on those structures. optB88-vdW is close kin to rev-vdW-DF2, so their agreement shows little, and RPBE has no dispersion, so it binds large fragments too weakly. A star marks what is adsorbed. Each fragment is alone in its cell on a clean face, where a film that grows is crowded and rough. Energies are electronic, with no zero-point energy unless they say so. The slab is Al48Ti36, with its lowest 48 atoms held, in a cell of 1.37 nm² by 27.5 Å, with a dipole correction. Its k-mesh is 2×2 shifted for structures and 3×3 for energies, which are extrapolated from a Gaussian smearing of 0.2 eV. Each energy had a search for lower electronic states. rev-vdW-DF2's also tested for a magnet, and the other methods have spin only where it found one. Wavenumbers are with the slab held still, so by the reduced mass the stretch of a bond to one of its atoms is too low, by up to about half where that atom is much the lighter. Reactants and products are each at their lowest found, and apart, from runs that aren't among those timed here. Atoms count as bonded within 1.22 times the sum of their covalent radii plus 0.1 Å, and hollows of different stacking aren't told apart.", "search": "The learned potential PET-MAD began 18 scans and 40 guesses with the bonds half made, and refined the lowest, which it also tried at 24 other places. Another learned potential climbed from 32 copies of the lowest tops. DFT tried 3 of the lowest paths, and a lower one may exist. Moves between sites and conformers are taken to be faster than the step. One calculator jumped between all these structures, which is the likely cause of any warning on its trajectory's energy.", "known_errors": ["Against 15 barriers of small molecules on Ru, Rh, Ir and NiAl, derived from measurements (three are those of functionals that match molecular beams, one of them RPBE), the mean absolute error was 0.41 eV (46% of the mean size) in rev-vdW-DF2, 0.50 (55%) in r²SCAN+rVV10, 0.35 (39%) in optB88-vdW and 0.16 (18%) in RPBE. On average rev-vdW-DF2 put the 7 from the gas 0.56 eV (77%) too low, the 5 splittings on the surface 0.29 eV (31%) too low and the 3 recombinations 0.28 eV (22%) too high. In rev-vdW-DF2, 29 differences between them of over 0.2 eV (0.87 on average) were 58% off, and 86% had the right sign. So rev-vdW-DF2 missed our pass mark (0.2 eV and 25%, with differences under 50% off and 85% right in sign). RPBE met it. Trends between faces are barely tested. No measured case had a halogen, a precursor or a large ligand, or was on Mo or a silicide.", "In all 26 whole reactions that were checked against tabulated enthalpies (of metal halides, carbonyls and RuO₄), all four methods put the way from the gaseous precursor to the film too far uphill, by a mean 1.6 to 1.9 eV a molecule (47% to 57% of the mean size). Their spread doesn't show this error, and how it's shared among the steps is unknown.", "A random 162 steps were searched again on PET-MAD alone, about three times as hard and from another seed. In rev-vdW-DF2 its top was over 0.1 eV lower (about 14% of a typical barrier) in 24, and that much higher in 11. Only 10 of the lower ones were converged saddles that lead to the products, and those were at most 0.5 eV lower.", "As a test of the program alone, VASP made r²SCAN+rVV10 single points on the same structures for 1099 steps of smaller fragments without spin. Its barriers differed from our DFT code's by a mean 0.004 eV (0.6% of their mean size), and by at most 0.03."], "outcome": "The top is a saddle that was converged on DFT's forces, with a negative curvature along its mode. DFT relaxations from its two sides gave the structures before and after it. Those could stop at 0.05 eV/Å, so either may be a shelf and no true minimum. It's the highest point of a path of several stages, not all of which DFT followed.", "top_above_the_reactants_eV": {"rev-vdW-DF2": 0.84, "r²SCAN+rVV10": 0.87, "optB88-vdW": 0.84, "RPBE": 1.23, "range": "0.39 eV, 41% of their mean size (0.03 eV without RPBE)"}, "reaction_energy_eV": {"rev-vdW-DF2": -0.4, "r²SCAN+rVV10": -0.53, "optB88-vdW": -0.28, "RPBE": -0.06, "range": "0.47 eV, 148% of their mean size (0.25 eV without RPBE)", "signs": "agree"}, "rates": {"about": "By transition-state theory, at kT/h over the highest in free energy of the top and the two sides, with no tunnelling, diffusion or count of equivalent paths. Where two fragments meet, a constant is per site, and is to be multiplied by both coverages. The adsorbate's atoms vibrate harmonically on a rigid slab, with imaginary modes and those under 50 cm⁻¹ raised to that, which understates the entropy of what is loosely bound.", "°C": [200, 300, 400], "forward": {"rev-vdW-DF2_zero_point_change_to_the_top_eV": -0.01, "rev-vdW-DF2_prefactor_over_the_top_at_300_°C_per_s": "8.2e+11", "log10_rate_constant_per_s": {"rev-vdW-DF2": [3.1, 4.6, 5.7], "r²SCAN+rVV10": [2.8, 4.4, 5.5], "optB88-vdW": [3.1, 4.7, 5.7], "RPBE": [-1.0, 1.2, 2.8], "range": [4.1, 3.5, 2.9], "range_without_RPBE": [0.3, 0.3, 0.2]}}, "backward": {"rev-vdW-DF2_zero_point_change_to_the_top_eV": -0.01, "rev-vdW-DF2_prefactor_over_the_top_at_300_°C_per_s": "2.1e+13", "log10_rate_constant_per_s": {"rev-vdW-DF2": [0.1, 2.4, 4.1], "r²SCAN+rVV10": [-1.5, 1.1, 2.9], "optB88-vdW": [1.5, 3.5, 5.0], "RPBE": [-0.3, 2.1, 3.8], "range": [3.0, 2.4, 2.1], "range_without_RPBE": [3.0, 2.4, 2.1]}}}, "in_rev-vdW-DF2": {"apart": {"Al(CH3)2ClI*": "Cl to 1 Al; I to 1 Al", "TiI3*": "Ti to 4 Al and 1 Ti; I to 1 Al (×3)", "Al(CH3)ClI*": "Al to 4 Al and 1 Ti; Cl to 1 Al; I to 1 Al", "Ti(CH3)I3*": "Ti to 4 Al and 1 Ti; C to 1 Al; I to 1 Al (×3)"}, "along_the_path": {"before": {"eV_against_the_top_on_the_structures_mesh": -0.22, "parting_Al1–C6_Å": 2.32, "forming_C6–Ti12_Å": 2.56, "bonded": "C to 1 Al; I to 1 Al (×4); Ti to 4 Al and 1 Ti"}, "top": {"eV_against_the_top_on_the_structures_mesh": 0.0, "parting_Al1–C6_Å": 3.24, "forming_C6–Ti12_Å": 2.46, "bonded": "C to 1 Al; I to 1 Al (×4); Ti to 4 Al and 1 Ti"}, "after": {"eV_against_the_top_on_the_structures_mesh": -0.54, "parting_Al1–C6_Å": 4.22, "forming_C6–Ti12_Å": 2.29, "bonded": "C to 1 Al; Cl to 1 Al; I to 1 Al (×4); Ti to 4 Al and 1 Ti"}}, "at_the_top": {"bonds_to_the_slab_Å": {"C6–Al(s)": [2.13], "I11–Al(s)": [3.23], "Ti12–Ti(s)": [2.75], "Ti12–Al(s)": [2.76, 2.93, 3.0, 3.02], "I13–Al(s)": [2.88], "I14–Al(s)": [2.71], "I15–Al(s)": [2.79]}, "own_bonds_Å": {"Al1–C2": 1.94, "Al1–Cl10": 2.12, "Al1–I11": 2.52, "C6–Ti12": 2.46, "Ti12–I13": 2.81, "Ti12–I14": 2.92, "Ti12–I15": 2.87}, "bader_charge_e": -1.56, "bader_charges_e": {"Al1": 2.19, "C2": -0.74, "C6": -0.68, "Cl10": -0.83, "I11": -0.71, "Ti12": 1.07, "I13": -0.59, "I14": -0.65, "I15": -0.62}, "work_function_eV": {"clean": 4.29, "with_it": 4.16}, "d_band_centre_of_the_bonded_atoms_when_clean_eV": 1.13, "largest_move_of_a_slab_atom_Å": 0.2, "wavenumbers_cm-1": "23i 15 27 29 33 38 41 45 53 66 71 79 83 84 95 100 106 113 129 154 179 203 218 238 274 296 375 462 559 654 668 689 706 1145 1179 1315 1366 1394 1399 2806 2906 2946 2986 3020 3038", "structure_Å": "Al1 0.00 0.00 4.05; C2 -1.16 -0.07 5.60; H3 -0.56 -0.02 6.52; H4 -1.85 0.79 5.60; H5 -1.74 -1.00 5.61; C6 -2.64 -0.75 2.32; H7 -2.48 -1.82 2.51; H8 -3.24 -0.39 3.17; H9 -1.66 -0.21 2.37; Cl10 0.94 -1.72 3.23; I11 1.15 2.12 3.29; Ti12 -4.62 0.50 1.58; I13 -5.99 -1.69 2.69; I14 -6.76 2.05 2.84; I15 -3.02 2.57 2.74; Al(s) -2.65 -0.85 0.18; Al(s) 1.34 1.96 0.08; Ti(s) -4.72 0.56 -1.17; Al(s) -6.84 -0.84 0.07; Al(s) -2.62 1.98 0.04; Al(s) -6.86 1.94 0.14"}}, "run_times": ["a search for a fragment's poses with the learned potential PET-MAD (95 atoms): 763 s on 16 vCPUs (AMD EPYC).", "a search for a step's saddles with the learned potential PET-MAD (99 atoms): 3,142 s on 16 vCPUs (AMD EPYC).", "rev-vdW-DF2 search for a saddle and its ends in our DFT code, with the learned potential PET-MAD choosing the steps (99 atoms): 1,032 s on 16 vCPUs (AMD EPYC).", "rev-vdW-DF2 relaxation of a slab in our DFT code (84 atoms): 24 s on 16 vCPUs (AMD EPYC).", "rev-vdW-DF2 single point on a slab in our DFT code, with a search for lower electronic states, 3 runs (84 to 99 atoms): 22 to 357 s each on 16 vCPUs (AMD EPYC).", "r²SCAN+rVV10 single point on a slab in our DFT code, with a search for lower electronic states, 2 runs (84 to 99 atoms): 122 to 151 s each on 16 vCPUs (AMD EPYC).", "optB88-vdW single point on a slab in our DFT code, with a search for lower electronic states, 2 runs (84 to 99 atoms): 37 to 68 s each on 16 vCPUs (AMD EPYC).", "RPBE single point on a slab in our DFT code, with a search for lower electronic states, 2 runs (84 to 99 atoms): 27 to 44 s each on 16 vCPUs (AMD EPYC).", "searches for saddles and their ends with a learned potential, and not DFT (99 atoms): 50 s on one shared H100.", "rev-vdW-DF2 force constants of an adsorbate by finite differences in our DFT code, 3 runs (99 atoms): 501 to 1,898 s each on 16 vCPUs (AMD EPYC, Intel Xeon)."]}